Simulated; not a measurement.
{"formula": "HfO2", "crystal": "monoclinic HfO2", "space_group": "P2_1/c", "property": "how much a point defect lowers the lattice thermal conductivity", "of": {"defect": "Cu on Hf's site", "site": "4e (0.2237, 0.0417, 0.2922)", "charge": -2, "unpaired_electrons": 1, "guest's_distance_from_that_site_in_r²SCAN_Å": 0.63, "masses_amu": {"Cu": 63.5, "Hf": 178.5}, "1e20_per_cm3_as_percent_of_the_atoms": 0.11}, "series": ["Defects on Hf's site in monoclinic HfO2, at a charge of −2, as scatterers of heat", "Cu on Hf's site in monoclinic HfO2, at each charge, as a scatterer of heat", "Cu on Hf's site in different crystals, at a charge of −2, as a scatterer of heat"], "method": {"programs": "VASP 6.6.1 for the forces, phono3py 4.13 for three-phonon scattering and the Boltzmann equation, FourPhonon 1.3 for four-phonon scattering, and our own scripts for the sum over the three lowest branches, isotope scattering (by Tamura's formula), relaxations, force constants and T-matrix", "steps": ["The defect's spin and starting structure were taken from a separate search of ours in VASP, among several structures. By that search's energies in r²SCAN, set against HSE06's band edges, this is its stable charge for Fermi levels from 1.91 to 4.06 eV above the valence-band top, in a gap of 5.68 eV.", "It was relaxed in r²SCAN in supercells of 72 and 144 sites, and from r²SCAN's structure in HSE06 and in PBEsol in 72, each at that method's own lattice constants, in a uniform background charge, with its spin held. Its distances and stretching constants are given for the large supercell in r²SCAN, and for the small one in the other two. ", "In each of those, force constants were calculated for the guest and its first neighbours, and for any far-moved or spin-bearing atoms and their neighbours, by moves of ±0.02 Å, with symmetry used for equivalent atoms. In r²SCAN's small supercell that was done for the nearest 17 atoms, out to about the second neighbours, and every method takes the outer ones' part from there. HSE06 and PBEsol take the change from the small supercell to the large one from r²SCAN. Further out, to about 9 Å, the change in the force constants comes from the defect's strain and the pure crystal's third-order constants.", "Each phonon's rate of scattering is the T-matrix's, which holds to all orders for one defect in an endless crystal (after Mingo and others, 2010). It's averaged over the defect's orientations, multiplied by the concentration, and added to the phonon's other rates. A rate that is given for a frequency is a weighted mean over the phonons within about 12% of it, each scaled to it as the fourth power (or within about 20% and as the square, for the pure crystal's). So near a sharp resonance it can be far from the rate at that very frequency. Mass and bonds interfere, so their separate parts don't add up to the whole. A resonance here is a frequency at which one scattering channel's phase shift rises through an odd multiple of π/2, where that channel scatters as strongly as it can. It may be sharp or very broad, and is counted only if the shift goes on by at least 0.1π before it falls back. The shifts are found with the crystal's spectrum smoothed over about 0.2% of its highest frequency, so a resonance that needs a sharper feature of that spectrum, such as a flat band's edge, isn't counted. In 200 tests on coarser grids of frequencies and wavevectors, 96% gave the same result within 3%. In the others the lowest resonance moved by up to 60%, or was found on only one grid.", "The pure crystal was relaxed in each method, at 0 K and with no thermal expansion. HSE06's was relaxed in r²SCAN with the hybrid's change in the forces and stress added, as found in a supercell of 72 atoms.", "Its harmonic force constants come from moving each atom by ±0.02 Å, in r²SCAN in a supercell of 144 atoms. HSE06's and PBEsol's are those, plus the method's own difference from r²SCAN in 72 atoms. Each supercell has one k-point, away from Γ, and a cutoff of 420 eV. The dipoles' long-range part has VASP's Born charges in PBEsol, and the electronic permittivity in r²SCAN from our DFT code. It's multiplied by 1.03 in HSE06 and 0.92 in PBEsol, as fitted to their distant force constants.", "Its third- and fourth-order constants were fitted to the forces in small, randomly shaken supercells, in r²SCAN and in PBEsol. HSE06 has no fit of its own. It takes r²SCAN's, with the third order multiplied by 1.02, the ratio of the two methods' cubic forces in one shaken supercell.", "The conductivity is the lattice's alone, with three-phonon, four-phonon and natural isotope scattering, and is a mean over directions unless one is named. Relaxation times were summed over a mesh of 2,197 wavevectors, except in the three lowest branches, which our own script summed over 6,000 distinct ones that crowd towards Γ. There the three- and four-phonon rates are interpolated, with the three-phonon ones near Γ calculated on meshes two and four times as fine. For longer waves than were calculated, both are taken to fall as the square of the frequency. What the full solution of the Boltzmann equation adds to the relaxation times' result was taken from a mesh of 125 wavevectors, and the tunnelling between branches was added."], "known_error": "This method missed our pass mark against measurements at 300 K. For 11 impurities that give few free carriers, r²SCAN's added thermal resistivity is typically off by a factor of 1.6, either way, where the mark was 1.5. The worst three are off by 2.5 to 3, and the conductivity itself typically by 22%. Of 21 pairs of their samples that differ clearly, 15 are in the right order. A twelfth impurity gave no result. No oxide is in that check. It's much worse for dopants that give free carriers. For five in Si, 3C-SiC and GaN, the measured added resistivity is typically four times r²SCAN's, and can be far more, probably because the carriers' own scattering is left out. So these values aren't those of a crystal with that many free carriers. The change in the force constants is cut off beyond the nearest atoms, in every method alike. Against r²SCAN's own forces for a frozen sound wave, on ten dopants, that put the bonds' part of the scattering off by about 10% in the middle of the acoustic band, and by a typical factor of 1.5 (2.7 at worst) at the lowest frequencies tested, either way. Against published calculations of 12 defects, r²SCAN's added resistivity is within 40% for nine. For three shallow dopants it's about two to four times smaller than theirs, which we haven't explained."}, "results": {"r²SCAN": {"mean_conductivity_at_300_K_without_free_carriers_W_per_m_K": {"pure": 13.1, "1e17 per cm³": 13.1, "1e18 per cm³": 13.0, "1e19 per cm³": 12.7, "1e20 per cm³": 10.3, "1e21 per cm³": 5.38}, "defects_per_cm3_that_lower_it_by": {"a tenth": 3.8e+19, "half": 5.7e+20}, "with_1e20_defects_per_cm3": {"fall_at_300_K_percent": 21, "added_thermal_resistivity_at_300_K_m_K_per_kW": 20, "conductivity_at_300_K_with_part_of_the_scattering_W_per_m_K": {"the change of mass alone": 12.5, "the change of the bonds alone": 9.92}, "other_conductivities_W_per_m_K": {"along a, at 300 K": {"pure": 13.1, "with_defects": 10.3}, "along b, at 300 K": {"pure": 14.9, "with_defects": 11.9}, "across a and b, at 300 K": {"pure": 11.2, "with_defects": 8.89}, "at 200 K": {"pure": 21.7, "with_defects": 14.9}, "at 400 K": {"pure": 9.51, "with_defects": 8.06}, "at 600 K": {"pure": 6.32, "with_defects": 5.71}, "with boundaries that limit free paths to 20 nm, at 300 K": {"pure": 5.41, "with_defects": 4.58}, "with boundaries that limit free paths to 100 nm, at 300 K": {"pure": 8.42, "with_defects": 6.64}, "with boundaries that limit free paths to 1000 nm, at 300 K": {"pure": 11.4, "with_defects": 8.81}}, "below_which_half_of_the_heat_is_carried_by_relaxation_times_at_300_K": {"frequency_THz": {"pure": 2.3}, "free_path_nm": {"pure": 41}}, "mean_scattering_rates_of_phonons_at_300_K_per_ns": {"1.5 THz": {"by_the_defects": 8.6, "by_their_mass_alone": 0.45, "by_their_bonds_alone": 12, "in_the_pure_crystal": 40}, "2 THz": {"by_the_defects": 28, "by_their_mass_alone": 1.4, "by_their_bonds_alone": 82, "in_the_pure_crystal": 61}, "3 THz": {"by_the_defects": 74, "by_their_mass_alone": 9.1, "by_their_bonds_alone": 71, "in_the_pure_crystal": 120}, "4 THz": {"by_the_defects": 82, "by_their_mass_alone": 32, "by_their_bonds_alone": 75, "in_the_pure_crystal": 180}, "6 THz": {"by_the_defects": 91, "by_their_mass_alone": 46, "by_their_bonds_alone": 96, "in_the_pure_crystal": 330}, "8 THz": {"by_the_defects": 110, "by_their_mass_alone": 38, "by_their_bonds_alone": 99, "in_the_pure_crystal": 670}}}, "lowest_resonance": {"frequency_THz": 3.0}, "the_guest's_neighbours": [{"to": "1 O", "distance_Å": 1.9, "stretching_constant_eV_per_Å2": 7.5}, {"to": "1 O", "distance_Å": 1.92, "stretching_constant_eV_per_Å2": 6.4}, {"to": "1 O", "distance_Å": 1.95, "stretching_constant_eV_per_Å2": 5.4}, {"to": "1 O", "distance_Å": 2.1, "stretching_constant_eV_per_Å2": 1.2}, {"to": "1 O", "distance_Å": 2.76, "stretching_constant_eV_per_Å2": -0.9}, {"to": "1 O", "distance_Å": 2.81, "stretching_constant_eV_per_Å2": -0.9}, {"to": "1 O", "distance_Å": 2.92, "stretching_constant_eV_per_Å2": -0.7}], "Hf's_neighbours_in_the_pure_crystal": [{"to": "1 O", "distance_Å": 2.03, "stretching_constant_eV_per_Å2": 7.6}, {"to": "1 O", "distance_Å": 2.04, "stretching_constant_eV_per_Å2": 6.7}, {"to": "2 O", "distance_Å": 2.13, "stretching_constant_eV_per_Å2": 4.0}, {"to": "1 O", "distance_Å": 2.15, "stretching_constant_eV_per_Å2": 3.6}, {"to": "1 O", "distance_Å": 2.22, "stretching_constant_eV_per_Å2": 0.2}, {"to": "1 O", "distance_Å": 2.24, "stretching_constant_eV_per_Å2": 1.1}], "principal_stiffnesses_against_moving_that_atom_alone_eV_per_Å2": {"Cu": [4.3, 14.5, 19.4], "Hf in the pure crystal": [23.6, 24.7, 25.1]}}, "HSE06": {"mean_conductivity_at_300_K_without_free_carriers_W_per_m_K": {"pure": 13.0, "1e17 per cm³": 13.0, "1e18 per cm³": 13.0, "1e19 per cm³": 12.7, "1e20 per cm³": 10.5, "1e21 per cm³": 5.54}, "defects_per_cm3_that_lower_it_by": {"a tenth": 4.1e+19, "half": 6.2e+20}, "with_1e20_defects_per_cm3": {"fall_at_300_K_percent": 20, "added_thermal_resistivity_at_300_K_m_K_per_kW": 19, "conductivity_at_300_K_with_part_of_the_scattering_W_per_m_K": {"the change of mass alone": 12.4, "the change of the bonds alone": 10.0}, "other_conductivities_W_per_m_K": {"along a, at 300 K": {"pure": 13.2, "with_defects": 10.5}, "along b, at 300 K": {"pure": 14.6, "with_defects": 11.7}, "across a and b, at 300 K": {"pure": 11.4, "with_defects": 9.11}, "at 200 K": {"pure": 21.7, "with_defects": 15.1}, "at 400 K": {"pure": 9.49, "with_defects": 8.11}, "at 600 K": {"pure": 6.31, "with_defects": 5.74}, "with boundaries that limit free paths to 20 nm, at 300 K": {"pure": 5.4, "with_defects": 4.6}, "with boundaries that limit free paths to 100 nm, at 300 K": {"pure": 8.4, "with_defects": 6.7}, "with boundaries that limit free paths to 1000 nm, at 300 K": {"pure": 11.3, "with_defects": 8.91}}, "below_which_half_of_the_heat_is_carried_by_relaxation_times_at_300_K": {"frequency_THz": {"pure": 2.3}, "free_path_nm": {"pure": 41}}, "mean_scattering_rates_of_phonons_at_300_K_per_ns": {"1.5 THz": {"by_the_defects": 7.1, "by_their_mass_alone": 0.44, "by_their_bonds_alone": 11, "in_the_pure_crystal": 40}, "2 THz": {"by_the_defects": 24, "by_their_mass_alone": 1.4, "by_their_bonds_alone": 70, "in_the_pure_crystal": 61}, "3 THz": {"by_the_defects": 71, "by_their_mass_alone": 9.0, "by_their_bonds_alone": 68, "in_the_pure_crystal": 120}, "4 THz": {"by_the_defects": 79, "by_their_mass_alone": 32, "by_their_bonds_alone": 72, "in_the_pure_crystal": 190}, "6 THz": {"by_the_defects": 90, "by_their_mass_alone": 45, "by_their_bonds_alone": 94, "in_the_pure_crystal": 330}, "8 THz": {"by_the_defects": 100, "by_their_mass_alone": 36, "by_their_bonds_alone": 95, "in_the_pure_crystal": 670}}}, "lowest_resonance": {"frequency_THz": 3.0}, "the_guest's_neighbours": [{"to": "1 O", "distance_Å": 1.9, "stretching_constant_eV_per_Å2": 7.6}, {"to": "1 O", "distance_Å": 1.92, "stretching_constant_eV_per_Å2": 6.3}, {"to": "1 O", "distance_Å": 1.95, "stretching_constant_eV_per_Å2": 5.1}, {"to": "1 O", "distance_Å": 2.1, "stretching_constant_eV_per_Å2": 1.0}, {"to": "1 O", "distance_Å": 2.73, "stretching_constant_eV_per_Å2": -1.0}, {"to": "1 O", "distance_Å": 2.8, "stretching_constant_eV_per_Å2": -1.1}, {"to": "1 O", "distance_Å": 2.9, "stretching_constant_eV_per_Å2": -0.9}], "Hf's_neighbours_in_the_pure_crystal": [{"to": "1 O", "distance_Å": 2.03, "stretching_constant_eV_per_Å2": 7.2}, {"to": "1 O", "distance_Å": 2.04, "stretching_constant_eV_per_Å2": 6.5}, {"to": "2 O", "distance_Å": 2.12, "stretching_constant_eV_per_Å2": 4.0}, {"to": "1 O", "distance_Å": 2.15, "stretching_constant_eV_per_Å2": 3.6}, {"to": "1 O", "distance_Å": 2.22, "stretching_constant_eV_per_Å2": -0.2}, {"to": "1 O", "distance_Å": 2.23, "stretching_constant_eV_per_Å2": 1.0}], "principal_stiffnesses_against_moving_that_atom_alone_eV_per_Å2": {"Cu": [4.4, 14.5, 19.4], "Hf in the pure crystal": [24.0, 25.2, 25.5]}}, "PBEsol": {"mean_conductivity_at_300_K_without_free_carriers_W_per_m_K": {"pure": 13.2, "1e17 per cm³": 13.2, "1e18 per cm³": 13.2, "1e19 per cm³": 12.8, "1e20 per cm³": 10.2, "1e21 per cm³": 5.2}, "defects_per_cm3_that_lower_it_by": {"a tenth": 3.4e+19, "half": 5.1e+20}, "with_1e20_defects_per_cm3": {"fall_at_300_K_percent": 23, "added_thermal_resistivity_at_300_K_m_K_per_kW": 22, "conductivity_at_300_K_with_part_of_the_scattering_W_per_m_K": {"the change of mass alone": 12.6, "the change of the bonds alone": 9.82}, "other_conductivities_W_per_m_K": {"along a, at 300 K": {"pure": 13.0, "with_defects": 10.0}, "along b, at 300 K": {"pure": 15.4, "with_defects": 12.0}, "across a and b, at 300 K": {"pure": 11.3, "with_defects": 8.69}, "at 200 K": {"pure": 22.2, "with_defects": 14.7}, "at 400 K": {"pure": 9.56, "with_defects": 7.96}, "at 600 K": {"pure": 6.33, "with_defects": 5.66}, "with boundaries that limit free paths to 20 nm, at 300 K": {"pure": 5.37, "with_defects": 4.48}, "with boundaries that limit free paths to 100 nm, at 300 K": {"pure": 8.44, "with_defects": 6.52}, "with boundaries that limit free paths to 1000 nm, at 300 K": {"pure": 11.4, "with_defects": 8.65}}, "below_which_half_of_the_heat_is_carried_by_relaxation_times_at_300_K": {"frequency_THz": {"pure": 2.3}, "free_path_nm": {"pure": 42}}, "mean_scattering_rates_of_phonons_at_300_K_per_ns": {"1.5 THz": {"by_the_defects": 11, "by_their_mass_alone": 0.47, "by_their_bonds_alone": 15, "in_the_pure_crystal": 40}, "2 THz": {"by_the_defects": 36, "by_their_mass_alone": 1.5, "by_their_bonds_alone": 90, "in_the_pure_crystal": 60}, "3 THz": {"by_the_defects": 78, "by_their_mass_alone": 9.0, "by_their_bonds_alone": 77, "in_the_pure_crystal": 120}, "4 THz": {"by_the_defects": 84, "by_their_mass_alone": 33, "by_their_bonds_alone": 77, "in_the_pure_crystal": 180}, "6 THz": {"by_the_defects": 92, "by_their_mass_alone": 47, "by_their_bonds_alone": 95, "in_the_pure_crystal": 320}, "8 THz": {"by_the_defects": 110, "by_their_mass_alone": 43, "by_their_bonds_alone": 100, "in_the_pure_crystal": 670}}}, "lowest_resonance": {"frequency_THz": 3.0}, "the_guest's_neighbours": [{"to": "1 O", "distance_Å": 1.89, "stretching_constant_eV_per_Å2": 7.9}, {"to": "1 O", "distance_Å": 1.92, "stretching_constant_eV_per_Å2": 6.5}, {"to": "1 O", "distance_Å": 1.94, "stretching_constant_eV_per_Å2": 5.8}, {"to": "1 O", "distance_Å": 2.08, "stretching_constant_eV_per_Å2": 1.8}, {"to": "1 O", "distance_Å": 2.81, "stretching_constant_eV_per_Å2": -0.7}, {"to": "1 O", "distance_Å": 2.83, "stretching_constant_eV_per_Å2": -0.8}, {"to": "1 O", "distance_Å": 2.94, "stretching_constant_eV_per_Å2": -0.6}], "Hf's_neighbours_in_the_pure_crystal": [{"to": "1 O", "distance_Å": 2.03, "stretching_constant_eV_per_Å2": 7.2}, {"to": "1 O", "distance_Å": 2.04, "stretching_constant_eV_per_Å2": 6.7}, {"to": "2 O", "distance_Å": 2.13, "stretching_constant_eV_per_Å2": 4.1}, {"to": "1 O", "distance_Å": 2.15, "stretching_constant_eV_per_Å2": 3.5}, {"to": "1 O", "distance_Å": 2.22, "stretching_constant_eV_per_Å2": 0.3}, {"to": "1 O", "distance_Å": 2.22, "stretching_constant_eV_per_Å2": 1.7}], "principal_stiffnesses_against_moving_that_atom_alone_eV_per_Å2": {"Cu": [4.1, 14.5, 19.4], "Hf in the pure crystal": [23.0, 24.4, 24.5]}}}, "agreement": "At 300 K, 1e20 of these defects per cm³ lower the mean conductivity by 21% in r²SCAN, 20% in HSE06 and 23% in PBEsol. So the methods agree closely on the added resistivity, whose largest value is 1.16 times the smallest. Beside that of the Hf that it replaces, the guest's mean stiffness is 48% lower in r²SCAN, 49% lower in HSE06 and 47% lower in PBEsol. In every method the change of the bonds alone scatters more than that of mass. The lowest resonance is at 3.0 THz in r²SCAN, 3.0 THz in HSE06 and 3.0 THz in PBEsol.", "structure": {"host": {"cell_in_Å": {"r²SCAN": {"a": 5.09, "b": 5.158, "c": 5.266, "β": 99.473}, "HSE06": {"a": 5.091, "b": 5.147, "c": 5.263, "β": 99.523}, "PBEsol": {"a": 5.075, "b": 5.156, "c": 5.243, "β": 99.625}}, "sites_in_r²SCAN": [["Hf", "4e", 0.2237, 0.0417, 0.2922], ["O", "4e", 0.0523, 0.7422, 0.5209], ["O", "4e", 0.4295, 0.1655, 0.6568]], "starting_structure": "a measured one from the Crystallography Open Database"}, "the_guest's_place_in_r²SCAN_as_fractions_of_the_cell": [0.261, 0.027, 0.184], "nearby_atoms_in_r²SCAN_in_Å_from_the_guest_with_x_along_a_and_y_in_the_plane_of_a_and_b": [["Cu", 0.0, 0.0, 0.0], ["O", 0.88, 1.68, -0.13], ["O", 1.49, -0.94, 0.77], ["O", -0.94, -1.46, -0.89], ["O", -1.42, 1.1, -1.09], ["O", 0.43, 0.71, 2.63], ["O", -1.46, -1.59, 1.8], ["O", -2.02, 1.29, 1.67], ["Hf", 0.16, 2.23, -2.02], ["O", 1.31, 0.7, -2.73], ["O", 1.88, -1.89, -1.79], ["Hf", -2.05, -0.36, -2.46], ["Hf", 2.06, -0.32, 2.67]]}, "notes": {"on all the methods": ["These values are for this defect alone, spread at random, with no clusters or precipitates. The higher concentrations may be far more than the crystal can dissolve.", "A charged defect comes with free carriers or with other defects that balance its charge, and their own scattering is left out, as is any heat that carriers conduct. For a shallow dopant, the free carriers can scatter more than the dopant does.", "The charge's pull on the ions is included only within the supercell. In 16 tests in r²SCAN, carrying it on to 11 Å by Coulomb's law typically raised the added resistivity by about 10% (from −4 to +21%), so it's probably a little low here, unless other charges screen that pull. The rates at the lowest frequencies typically rose by half, and at most nearly threefold, while some others fell. In 56 more tests it moved the lowest resonance by over 10% in about a tenth, and at most by a factor of two.", "Scattering by the defect's spin, or by its hopping between equivalent distortions, is left out.", "In r²SCAN the guest has moved 0.6 Å off the site of the Hf that it replaces, so it isn't a plain substitution.", "Spin–orbit coupling is left out.", "In r²SCAN, the added resistivity at 1e20 per cm³ changes by 0.81% without the finest mesh of wavevectors, by relaxation times, and by 14% if the second neighbours' own force constants come from the strain alone.", "One of the pure crystal's shear moduli can be found from its long waves in two ways, which elasticity requires to agree. As speeds of sound, they differ by 9% in r²SCAN, probably from errors in the supercell's most distant force constants. ", "The fit of r²SCAN's third-order constants leaves 9.4% of the cubic forces unexplained, against 3 to 6% in most of our crystals, so the pure crystal's scattering is less sure.", "The pure crystal's own force constants and scattering rates were calculated once beforehand, in 731 core-hours, which the runs below leave out.", "VASP prints its BRMIX warning once in a charged cell's first, rough run, since that starts from neutral atoms' density. That one is harmless."]}, "run_times": ["r²SCAN relaxation in VASP, 2 runs (72 atoms): 1,243 to 1,967 s each on 16 vCPUs (AMD EPYC).", "r²SCAN force constants in VASP, 9 runs (72 atoms): 1,102 to 3,527 s each on 16 vCPUs (AMD EPYC, Intel Xeon).", "the change in the force constants, and the supercell's stability, 4 runs: 1 to 3 s each on 4 vCPUs (AMD EPYC, Intel Xeon).", "r²SCAN relaxation in VASP, 2 runs (144 atoms): 1,562 to 4,557 s each on 32 vCPUs (AMD EPYC, Intel Xeon).", "r²SCAN force constants in VASP, 8 runs (144 atoms): 2,341 to 5,776 s each on 32 vCPUs (AMD EPYC, Intel Xeon).", "the T-matrix, and the Boltzmann equation in phono3py, 3 runs: 169 to 190 s each on 16 vCPUs (Intel Xeon).", "the scattering's phase shifts, for any resonances, 3 runs: 65 to 80 s each on 16 vCPUs (AMD EPYC, Intel Xeon).", "HSE06 relaxation in VASP (72 atoms): 1,311 s on 32 vCPUs (AMD EPYC).", "HSE06 single point, with the orbitals' phases, in VASP (72 atoms): 700 s on 32 vCPUs (Intel Xeon).", "HSE06 force constants in VASP, 8 runs (72 atoms): 2,439 to 3,942 s each on 32 vCPUs (AMD EPYC, Intel Xeon).", "PBEsol relaxation in VASP (72 atoms): 615 s on 16 vCPUs (Intel Xeon).", "PBEsol force constants in VASP, 2 runs (72 atoms): 1,172 to 2,737 s each on 16 vCPUs (AMD EPYC, Intel Xeon)."]}